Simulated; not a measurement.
{"formula": "CrPd14Sn", "space_group": "P4/mmm", "property": "orbital make-up of the electronic states", "method": {"name": "r²SCAN, with Löwdin's projections of the states", "program": "our DFT code", "known_error": "In our tests on 61 crystals, our DFT code and VASP agreed within 0.05 eV on a centre and 1 point on a share nine times in ten, but another choice of orbitals often changes a share by 10 to 60% of itself, and typically moves a centre by 0.1 eV, or by 0.3 for an early metal's d and 0.7 for a metal's p."}, "notes": ["Our DFT code projects the states on free atoms' orbitals, made orthogonal by Löwdin's method, and our own script averages over energy, so counts and shares are approximate.", "A shell's centre is the mean energy of the middle 80% of its filled states, over all its element's atoms, and its marks are the means around their 10% and 90% points. Its count includes its share of the bonds, so a formally empty shell has one too.", "Energies are from the Fermi level, and states are counted down to −12 eV, or −17 for Cr 3d, Sn 5s and Sn 5p. A shell may have gaps between its marks, so its centre is a mean and needn't be a level. Weight in a distant band can pull a mark far out, and the centre too.", "Densities of states are of both spins, and are converged to about 5%, except beside narrow peaks and in dips. Those at the Fermi level are averaged over about 0.1 eV, so beside a steep edge they take in its tail.", "The rest of the states lies in shells that aren't named, such as most elements' outer s, or in no orbital, as between the atoms. Most metals' empty p shells aren't projected on, so their neighbours' counts and shares take in part of that weight.", "These states are calculated without spin–orbit coupling, which would split Sn 5p.", "The remaining notes are on the crystal's structure and ground state.", "r²SCAN puts the magnetic metals Cr, Fe and Co too low in energy beside many of their compounds, so one that has been made can seem unstable, most of all where that element is among its competing phases.", "r²SCAN can give a metal moments that are too large, or that the real one lacks, and can choose the wrong order."], "caution": "The crystal's structure or ground state is in some doubt; see the notes after the results.", "values": {"filled_shells": {"Cr 3d": {"electrons_per_atom": 4.8, "centre_eV": -1.79, "lower_mark_eV": -4.3, "upper_mark_eV": -0.3}, "Pd 4d": {"electrons_per_atom": 9.3, "centre_eV": -2.58, "lower_mark_eV": -4.6, "upper_mark_eV": -0.6}, "Sn 5s": {"electrons_per_atom": 1.3, "centre_eV": -8.35, "lower_mark_eV": -9.4, "upper_mark_eV": -2.2}, "Sn 5p": {"electrons_per_atom": 2.5, "centre_eV": -4.34, "lower_mark_eV": -5.8, "upper_mark_eV": -1.4}}, "states_at_the_fermi_level_per_eV_per_atom": 1.26, "mean_states_per_eV_per_atom_in_ranges_from_the_fermi_level": {"−1.5 to 0 eV": 1.65, "−0.3 to 0 eV": 1.58, "0 to 0.3 eV": 0.86, "0 to 1.5 eV": 0.41}, "shares_at_the_fermi_level_percent": {"Pd 4d": 83, "Cr 3d": 9, "Sn 5p": 1, "Sn 5s": 1, "the rest": 6}, "states_at_the_fermi_level_per_eV_per_atom_of_its_element": {"Cr 3d": 1.9, "Pd 4d": 1.19, "Sn 5s": 0.11, "Sn 5p": 0.28}}, "structure": {"cell": {"a": 5.569, "c": 7.81}, "sites": [["Cr", "1a", 0, 0, 0], ["Pd", "1b", 0, 0, 0.5], ["Pd", "1d", 0.5, 0.5, 0.5], ["Pd", "2e", 0, 0.5, 0.5], ["Pd", "2f", 0, 0.5, 0], ["Pd", "8r", 0.248, 0.248, 0.2482], ["Sn", "1c", 0.5, 0.5, 0]], "relaxed_in": "r²SCAN", "starting_structure": "a calculated one from the Alexandria database"}, "ground_state": {"method": "r²SCAN", "program": "our DFT code", "energy_above_hull_meV_per_atom": 16, "magnetic_order": "ferromagnetic", "kind_of_order_is_decided_in_this_method": false}, "notes_on_the_results": {"notes": ["Within 1.5 eV of the Fermi level the density of states, per eV and atom and averaged over about 0.1 eV, is highest (2.06) at the lower end of that range. Within 1.5 eV of the Fermi level it is lowest (0.25) at the upper end of that range.", "The remaining notes are on the crystal's structure and ground state.", "The magnetic order is undecided, since the lowest states are too close to rank with confidence."]}, "run_times": {"this_property": ["Our DFT code, r²SCAN single point with density of states, 2 runs (16 atoms, 1,296-point k-mesh for the density of states, spin-polarised): 2.0 min (700 k-points) and 2.6 min (245 k-points) on 16 vCPUs."]}}